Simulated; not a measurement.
{"formula": "K3B6O10Cl", "space_group": "R3m", "property": "relaxed structure and ground state", "method": {"name": "LDA", "program": "dft", "in_general": "The crystal is relaxed with density functional theory in a plane-wave PAW code, using LDA, the local density approximation, with spin. DFT starts from a learned potential's guess (PET-MAD or PET-OMat) where that lies near the starting structure, and from the starting structure too where the guess goes far. A few collinear magnetic orders are tried wherever a moment survives, and the relaxation keeps the starting symmetry unless such an order lowers it. All this is at 0 K, for perfectly ordered crystals, without zero-point energy, spin–orbit coupling, a Hubbard U or long-range dispersion forces.", "caveats": ["Its PAW files were made for PBE, and in tests two programs' LDA formation energies typically differed by 0.01 eV per atom, and by 0.02 in oxides."]}, "structure": {"cell": {"a": 9.938, "c": 8.692}, "sites": [["K", "9b", 0.1526, 0.8474, 0], ["B", "9b", 0.1521, 0.8479, 0.5519], ["B", "9b", 0.2462, 0.7538, 0.3317], ["O", "3a", 0, 0, 0.6513], ["O", "9b", 0.2254, 0.7746, 0.4919], ["O", "18c", 0.0975, 0.4296, 0.2541], ["Cl", "3a", 0, 0, 0.2069]], "relaxed_in": "LDA", "starting_structure": "a measured one from the Crystallography Open Database", "before_relaxation": {"space_group": "R3m", "cell": {"a": 10.062, "c": 8.836}, "sites": [["K", "9b", 0.1538, 0.8462, 0], ["B", "9b", 0.1508, 0.8492, 0.5546], ["B", "9b", 0.2459, 0.7541, 0.336], ["O", "3a", 0, 0, 0.6602], ["O", "9b", 0.2232, 0.7768, 0.4936], ["O", "18c", 0.0991, 0.4316, 0.2577], ["Cl", "3a", 0, 0, 0.2112]]}}, "values": {"volume_Å3_per_atom": 12.39, "density_g_per_cm3": 2.53, "formation_energy_eV_per_atom": -2.669, "band_gap_eV": 5.32, "least_direct_gap_eV": 5.32, "magnetic_order": "none"}, "measured": ["Measured at an unlisted temperature: a = 10.062 Å and c = 8.836 Å (Wu et al., Journal of the American Chemical Society, 2011; COD 4106144). The relaxed volume is 4.0% smaller. In the measured cell, the relaxed fractional coordinates put every atom within 0.06 Å of its measured place."], "notes_on_the_results": {"notes": ["Relaxed K₃B₆O₁₀Cl: space group R3m, 20 atoms in the primitive cell, 12.39 Å³ per atom, 2.53 g/cm³", "Neighbours: K has 6 O (4 at 2.72 and 2 at 2.79 Å) and 2 Cl at 3.18 and 3.30 Å. B1 has 3 O at 1.36 Å. B2 has 4 O (1 at 1.44, 2 at 1.45 and 1 at 1.50 Å). O1 has 3 B at 1.50 Å. O2 and O3 have 2 B at 1.36 to 1.45 Å (124 to 127° apart) and 2 K at 2.72 to 2.79 Å. Cl has 6 K (3 at 3.18 and 3 at 3.30 Å). The shortest K–B distance is 3.07 Å.", "Formation energy: −2.669 eV per atom, from bcc K (space group Im-3m), α-rhombohedral B (space group R-3m), O₂ molecules and Cl₂ molecules.", "Magnetism: no moments survive from a start with parallel spins.", "Band gap (LDA): 5.32 eV, direct, at Γ."]}, "run_times": {"this_calculation": ["LDA single point, 2 runs (20 atoms): 10 s (54 k-points, spin-polarised) and 11 s (160 k-points) on 4 vCPUs (AMD EPYC).", "LDA relaxation (20 atoms, 54 k-points, 6 steps): 9 s on 4 vCPUs (AMD EPYC).", "LDA single point with band energies, 2 runs (20 atoms, 54 k-points): 7 s (bands at 9 k-points) and 12 s (bands at 50 k-points) on 4 vCPUs (AMD EPYC).", "Together these used 3.3 vCPU-minutes."]}}